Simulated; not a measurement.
{"material": "amorphous Si₅₅Al₂₄B₂₁ oxynitride with 31% N", "family": "silicate glasses and oxynitrides", "design": {"base": "Si", "second": "Al", "second_percent": 24, "third": "B", "third_percent": 21, "fourth": null, "fourth_percent": 0, "nitrogen": 31}, "nominal_atomic_percent": {"Al": 9.46, "B": 8.28, "N": 18.78, "O": 41.8, "Si": 21.68}, "method": "One cell of this glass, which learned potentials quenched from the melt and DFT then relaxed. One cell's values scatter about the glass's. Springs kept the hot anions from pairing. So fast a quench leaves more disorder than a real glass has, and the composition may really crystallise or unmix. VASP then calculated the cells in r²SCAN+rVV10 at one k-point, without spin. A cell counts as relaxed if no force is over 0.15 eV/Å. A learned potential proposes how the ions follow a strain or a field, and directions in which it slides are pinned. That can leave one cell's modulus a fifth too high. The moduli are Voigt's averages, an upper bound. Neighbours are counted within 1.32 times the cation's usual distance to its three nearest anions, and their means are over the cations. The mean bond length averages each kind of bond's median. The formation energy is from the elements' crystals and molecules, whose runs had their own cutoff and k-meshes, with no correction. The electrons' responses are plain r²SCAN's. The spectrum is of independent electrons on a finer mesh, with the empty bands raised by HSE06's shift. Tauc's line is fitted where α is 30,000 to 200,000 per cm, and no gap is given where it ends well below the cells' lowest transitions. The index is at 633 nm, from ε∞ in a finite field, with that spectrum's dispersion.", "check_against_measurements": {"summary": "Against measurements on dense films and bulk glasses of oxides and oxynitrides, this method's mean error, and its root-mean-square error in a change, were: density 1% low and 5% (45 cases); Young's modulus 18% low and 21% (29 cases); index 1% high and 3% (34 cases); dielectric constant κ 3% low and 37% (76 cases); Tauc gap 13% low and 23% (31 cases, and 1 with no value). Over amorphous materials of all sorts, they were 1% high and 2% for 50 bond lengths, and 1% high and 13% for 53 coordination numbers. No formation energy or thermal conductivity was compared.", "properties": {"density": {"bar": "met", "least_change_taken_as_resolved": "12%"}, "Young's modulus": {"bar": "missed, with an error in a change of 21% (23% among films), against a bar of 11% and 64% for predicting no change", "least_change_taken_as_resolved": "26%"}, "refractive index": {"bar": "missed, with an error in a change of 4.1% among films, against a bar of 3.5% and 19% for predicting no change", "least_change_taken_as_resolved": "7%"}, "dielectric constant κ": {"bar": "missed, with an error in a change of 37% (45% among films), against a bar of 15% and 90% for predicting no change", "least_change_taken_as_resolved": "57%"}, "Tauc gap": {"bar": "missed, with an error in a change of 23%, against a bar of 9% and 39% for predicting no change", "least_change_taken_as_resolved": "26%"}, "mean bond length": {"bar": "missed, with an error in a change of 2.7% among films, against a bar of 2% and 22% for predicting no change", "least_change_taken_as_resolved": "4%"}, "mean coordination number": {"bar": "missed, with an error in a change of 13% (15% among films), against a bar of 10% and 69% for predicting no change", "least_change_taken_as_resolved": "17%"}}}, "caution": "Some of these results are doubtful; see the notes after them.", "atoms_in_the_cell": {"Al": 9, "B": 8, "N": 19, "O": 41, "Si": 22}, "density_g_per_cm3": 2.537, "youngs_modulus_gpa": 103.408, "mean_coordination": 3.821, "mean_bond_length_angstrom": 1.664, "formation_energy_ev_per_atom": -2.266, "static_dielectric_constant": 5.315, "refractive_index": 1.664, "tauc_gap_ev": 5.453, "bulk_modulus_gpa": 62.951, "shear_modulus_gpa": 42.165, "electronic_dielectric_constant": 2.719, "hse06_gap_between_levels_at_gamma_ev": 4.483, "failures": [], "structure_from_the_learned_potential": {"cubic_cell_side_angstrom": 10.718, "positions_angstrom": {"Al": [[5.994, 7.435, 6.908], [3.148, 8.661, 7.3], [10.157, 9.42, 8.872], [1.232, 1.754, 8.72], [0.077, 3.629, 3.05], [2.108, 8.679, 10.208], [5.6, 10.114, 5.798], [6.327, 3.391, 0.287], [3.746, 3.905, 9.634]], "B": [[0.693, 10.119, 4.554], [4.624, 1.33, 4.334], [10.285, 1.48, 3.66], [1.953, 0.494, 6.54], [1.983, 8.039, 4.794], [3.698, 2.066, 0.282], [5.729, 5.994, 5.247], [4.334, 4.949, 7.068]], "N": [[5.453, 9.743, 1.385], [0.405, 8.38, 10.046], [2.74, 10.537, 7.574], [1.972, 7.758, 6.188], [1.293, 1.699, 6.89], [6.78, 1.876, 1.237], [10.692, 4.187, 6.591], [10.438, 0.044, 3.766], [8.677, 9.032, 9.893], [9.498, 2.29, 2.811], [6.745, 6.998, 5.257], [4.028, 0.997, 1.099], [10.54, 2.899, 9.008], [2.973, 2.01, 9.612], [4.836, 3.613, 6.677], [5.338, 1.254, 8.357], [2.704, 8.962, 1.186], [3.447, 4.968, 8.2], [4.872, 6.07, 6.431]], "O": [[5.438, 0.837, 3.378], [4.21, 2.648, 4.195], [10.01, 6.731, 5.977], [2.781, 7.591, 8.884], [5.554, 4.958, 4.338], [0.789, 5.703, 8.528], [6.997, 10.559, 6.769], [8.222, 0.014, 2.291], [7.026, 7.491, 8.26], [2.813, 7.846, 3.778], [6.969, 7.672, 2.553], [4.418, 0.635, 5.461], [10.405, 9.089, 7.176], [7.321, 2.99, 7.458], [4.834, 8.835, 6.853], [4.317, 3.302, 0.525], [8.643, 8.766, 4.121], [6.727, 2.663, 4.97], [1.701, 10.584, 5.313], [2.404, 5.117, 10.41], [9.122, 5.121, 9.005], [1.819, 6.496, 1.733], [3.559, 10.043, 9.828], [9.937, 8.834, 1.774], [8.969, 6.783, 0.47], [4.497, 7.172, 1.877], [10.532, 4.89, 0.535], [10.706, 0.429, 9.151], [1.491, 3.873, 2.05], [9.32, 1.612, 0.348], [7.756, 4.399, 0.416], [6.296, 9.807, 9.259], [0.494, 2.364, 4.401], [5.625, 3.701, 9.317], [6.321, 7.637, 0.012], [0.615, 8.648, 4.553], [10.413, 5.037, 3.971], [8.143, 1.044, 8.833], [9.252, 2.048, 5.967], [6.091, 9.351, 4.36], [8.353, 4.575, 5.574]], "Si": [[9.709, 8.222, 0.271], [10.441, 4.454, 8.301], [9.519, 1.588, 9.488], [5.301, 3.512, 5.013], [5.637, 0.725, 1.815], [3.763, 0.626, 8.721], [7.108, 8.153, 4.113], [2.322, 5.968, 8.874], [6.791, 0.275, 8.291], [5.841, 8.062, 1.492], [1.355, 5.097, 1.031], [9.025, 5.277, 10.642], [9.277, 9.693, 2.963], [0.251, 7.985, 6.205], [3.908, 10.054, 0.768], [5.763, 2.88, 7.884], [7.137, 8.43, 9.549], [7.95, 3.044, 5.957], [8.421, 1.531, 1.688], [9.856, 5.199, 5.462], [0.116, 2.561, 6.05], [2.952, 7.594, 2.154]]}}, "structure_relaxed_by_dft": {"cubic_cell_side_angstrom": 10.696, "positions_angstrom": {"Al": [[5.993, 7.415, 6.893], [3.153, 8.63, 7.295], [10.133, 9.406, 8.852], [1.233, 1.749, 8.704], [0.073, 3.622, 3.036], [2.112, 8.68, 10.19], [5.587, 10.084, 5.775], [6.304, 3.383, 0.277], [3.734, 3.892, 9.623]], "B": [[0.689, 10.103, 4.551], [4.618, 1.319, 4.317], [10.254, 1.48, 3.652], [1.969, 0.494, 6.525], [1.984, 8.009, 4.801], [3.69, 2.068, 0.306], [5.708, 5.986, 5.243], [4.321, 4.944, 7.056]], "N": [[5.443, 9.71, 1.397], [0.408, 8.372, 10.023], [2.732, 10.507, 7.573], [1.961, 7.739, 6.194], [1.316, 1.706, 6.874], [6.769, 1.866, 1.209], [10.688, 4.194, 6.565], [10.409, 0.047, 3.767], [8.654, 9.027, 9.886], [9.465, 2.289, 2.807], [6.748, 6.963, 5.254], [4.024, 0.997, 1.116], [10.512, 2.901, 8.974], [2.964, 2.011, 9.611], [4.813, 3.606, 6.65], [5.323, 1.256, 8.345], [2.684, 8.949, 1.205], [3.437, 4.954, 8.187], [4.85, 6.073, 6.428]], "O": [[5.474, 0.846, 3.382], [4.194, 2.636, 4.165], [9.975, 6.725, 5.969], [2.789, 7.58, 8.88], [5.508, 4.957, 4.328], [0.786, 5.709, 8.508], [6.978, 10.554, 6.738], [8.197, 0.008, 2.28], [7.033, 7.47, 8.237], [2.812, 7.826, 3.782], [6.965, 7.63, 2.547], [4.399, 0.622, 5.444], [10.354, 9.091, 7.151], [7.3, 2.987, 7.436], [4.835, 8.816, 6.838], [4.321, 3.308, 0.541], [8.624, 8.747, 4.125], [6.712, 2.656, 4.95], [1.71, 10.553, 5.299], [2.4, 5.104, 10.393], [9.096, 5.128, 8.971], [1.807, 6.477, 1.74], [3.543, 10.022, 9.833], [9.928, 8.812, 1.783], [8.95, 6.775, 0.47], [4.479, 7.145, 1.864], [10.506, 4.882, 0.528], [10.689, 0.432, 9.121], [1.493, 3.84, 2.033], [9.324, 1.596, 0.348], [7.737, 4.383, 0.402], [6.272, 9.782, 9.224], [0.495, 2.367, 4.386], [5.605, 3.702, 9.289], [6.305, 7.611, 0.005], [0.606, 8.625, 4.546], [10.398, 5.044, 3.941], [8.117, 1.049, 8.822], [9.245, 2.043, 5.966], [6.064, 9.306, 4.339], [8.344, 4.561, 5.553]], "Si": [[9.695, 8.214, 0.273], [10.417, 4.457, 8.27], [9.505, 1.59, 9.461], [5.283, 3.501, 4.988], [5.644, 0.715, 1.816], [3.754, 0.618, 8.715], [7.098, 8.115, 4.107], [2.32, 5.958, 8.86], [6.774, 0.281, 8.267], [5.834, 8.029, 1.491], [1.348, 5.081, 1.033], [9.0, 5.273, 10.61], [9.256, 9.674, 2.965], [0.238, 7.98, 6.194], [3.896, 10.032, 0.798], [5.74, 2.877, 7.858], [7.126, 8.413, 9.527], [7.938, 3.033, 5.938], [8.403, 1.526, 1.672], [9.842, 5.197, 5.435], [0.134, 2.562, 6.039], [2.938, 7.576, 2.16]]}}, "notes_on_the_results": {"known_limit": "Over the 6 cells of amorphous Si₅₅Al₂₄B₂₁ oxynitride with 31% N, 6 of the 50 B atoms have only two neighbours. The learned potential's fast quench often leaves such atoms, so boron's coordination here, and the properties that depend on it, needn't be a real glass's."}, "run_times": ["melt and quench on the learned potential PET-MAD-S 1.6 (with VASP's single points, to correct its pressure), 6 runs (99 to 102 atoms): 8,115 to 8,638 s each on 4 vCPUs (AMD EPYC).", "r²SCAN+rVV10 relaxation in VASP, 6 runs (99 to 102 atoms): 184 to 456 s each on 16 vCPUs (AMD EPYC, Intel Xeon).", "r²SCAN response to a field in VASP, 4 runs (99 to 101 atoms): 523 to 1,907 s each on 16 vCPUs (AMD EPYC, Intel Xeon).", "r²SCAN+rVV10 force constants in VASP, 4 runs (99 to 101 atoms): 464 to 813 s each on 16 vCPUs (AMD EPYC).", "r²SCAN+rVV10 elastic constants in VASP, 6 runs (99 to 102 atoms): 505 to 788 s each on 16 vCPUs (AMD EPYC, Intel Xeon).", "HSE06 levels in VASP, 4 runs (99 to 101 atoms): 114 to 144 s each on 16 vCPUs (AMD EPYC, Intel Xeon).", "r²SCAN optical spectrum in VASP, 4 runs (99 to 101 atoms): 478 to 641 s each on 16 vCPUs (AMD EPYC).", "r²SCAN response to a field in VASP (again, by damped steps, as the Born charges had missed their sum rule) (101 atoms): 2,394 s on 16 vCPUs (AMD EPYC)."]}